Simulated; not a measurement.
{"formula": "LuBi2O4Cl", "space_group": "P4/mmm", "property": "infrared spectrum", "method": {"name": "r²SCAN, from the harmonic vibrations at Γ and the Born charges", "program": "dft", "known_error": "In our tests of r²SCAN on 200 measured infrared and Raman lines of 41 crystals, half of the frequencies were within 1.6% and nine in ten within 7%, soft ones worst, but no intensity was compared with a measurement."}, "notes": ["By symmetry, the optical modes are 2A1g + B1g + 3Eg, seen in Raman spectra alone; 3A2u + 4Eu, seen in infrared spectra alone; and B2u, seen in neither.", "Only a few kinds of bond are examined in naming a mode's motion, so it may also stretch others.", "The lines are at their harmonic, transverse frequencies. Stability away from Γ wasn't calculated. Intensities are areas, averaged over directions and for a mole of the formula as it's written. A relative one has the largest as 100, and is null where symmetry forbids the line. Brackets give the direction of the field that is absorbed. Only the main shares of the kinetic energy are given.", "The values leave out spin–orbit coupling.", "The remaining notes are on the crystal's structure and ground state.", "The gap in r²SCAN is typically 20 to 30% too narrow, by our tests.", "With spin–orbit coupling a gap in r²SCAN is usually too narrow, so it needn't be nearer the real one than the gap without."], "structure": {"cell": {"a": 3.83, "c": 8.951}, "sites": [["Lu", "1a", 0, 0, 0], ["Bi", "2h", 0.5, 0.5, 0.2757], ["O", "4i", 0, 0.5, 0.1503], ["Cl", "1b", 0, 0, 0.5]], "relaxed_in": "r²SCAN", "starting_structure": "a measured one from the Crystallography Open Database"}, "values": {"infrared_active_lines": 7, "strongest_line_cm-1": 272, "its_intensity_km_per_mol": 3924, "total_intensity_km_per_mol": 6597, "highest_polar_longitudinal_frequency_cm-1": 560, "lines": [{"frequency_cm-1": 58, "symmetry": "Eg", "relative_intensity": null, "raman_active": true, "kinetic_energy": "Bi 95%"}, {"frequency_cm-1": 99, "symmetry": "Eu (⊥ c)", "relative_intensity": 12, "raman_active": false, "kinetic_energy": "Cl 70%, Bi 21%"}, {"frequency_cm-1": 105, "symmetry": "Eu (⊥ c)", "relative_intensity": 1, "raman_active": false, "kinetic_energy": "Lu 62%, Cl 23%"}, {"frequency_cm-1": 105, "symmetry": "A2u (∥ c)", "relative_intensity": 7, "raman_active": false, "kinetic_energy": "Cl 84%, Lu 15%"}, {"frequency_cm-1": 129, "symmetry": "A1g", "relative_intensity": null, "raman_active": true, "kinetic_energy": "Bi 96%"}, {"frequency_cm-1": 195, "symmetry": "A2u (∥ c)", "relative_intensity": 0, "raman_active": false, "kinetic_energy": "Lu 57%, Bi 35%"}, {"frequency_cm-1": 272, "symmetry": "Eu (⊥ c)", "relative_intensity": 100, "raman_active": false, "kinetic_energy": "O 90%", "motion": "stretches Lu–O"}, {"frequency_cm-1": 280, "symmetry": "Eg", "relative_intensity": null, "raman_active": true, "kinetic_energy": "O 96%", "motion": "stretches Bi–O and Lu–O"}, {"frequency_cm-1": 312, "symmetry": "B2u", "relative_intensity": null, "raman_active": false, "kinetic_energy": "O 100%", "motion": "stretches Lu–O and Bi–O"}, {"frequency_cm-1": 430, "symmetry": "A2u (∥ c)", "relative_intensity": 28, "raman_active": false, "kinetic_energy": "O 90%", "motion": "stretches Lu–O and Bi–O"}, {"frequency_cm-1": 448, "symmetry": "B1g", "relative_intensity": null, "raman_active": true, "kinetic_energy": "O 100%", "motion": "stretches Lu–O and Bi–O"}, {"frequency_cm-1": 479, "symmetry": "Eg", "relative_intensity": null, "raman_active": true, "kinetic_energy": "O 100%", "motion": "stretches Bi–O and Lu–O"}, {"frequency_cm-1": 481, "symmetry": "Eu (⊥ c)", "relative_intensity": 20, "raman_active": false, "kinetic_energy": "O 100%", "motion": "stretches Bi–O"}, {"frequency_cm-1": 559, "symmetry": "A1g", "relative_intensity": null, "raman_active": true, "kinetic_energy": "O 96%", "motion": "stretches Lu–O and Bi–O"}]}, "ground_state": {"method": "r²SCAN", "program": "dft", "energy_above_hull_meV_per_atom": 0, "magnetic_order": "none"}, "notes_on_the_results": {"notes": ["The Born charges, as means over directions and each element's atoms, are 4.06 for Lu, 4.19 for Bi, −2.64 for O and −1.88 for Cl. A line's dipole needn't follow from the mean Born charges, since their principal values run from 2.73 to 4.92 for Bi and from −3.70 to −2.10 for O."]}, "run_times": {"this_property": ["r²SCAN DFPT Γ-point phonons, permittivity and Born charges with their ground state (8 atoms, 100 k-points, further k-points of its own for the field's response): 73 s on 4 vCPUs (Intel Xeon 6975P-C)."]}}